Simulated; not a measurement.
{"formula": "AuInGa3", "space_group": "P2_1/m", "property": "relaxed structure and formation energy", "method": {"name": "r²SCAN", "program": "our DFT code", "known_error": "On alloys and other crystals with few anions or none in our tests, it missed measured formation enthalpies by 0.05 eV per atom and volumes by 1.5% on average. Its competing phases and elements may have used any of our builds. Put on one zero, their energies agreed within 0.13 meV per atom in nine of ten, but about one magnetic run in fifty ended in another state."}, "notes": ["The values with spin–orbit coupling rest on a further run, with no atom moved. All the others leave it out. In our tests on six compounds, our DFT code and VASP differed by 0.01 eV per atom on average in the coupling's effect on the formation energy.", "The hull is built from a list of measured and predicted phases of these elements, in the same method. Most of those were relaxed by a learned potential and then loosely by DFT, which in a few left the potential's cell as it was.", "In our tests the cohesive energies of 22 transition metals missed by 0.4 eV per atom on average, and a compound carries its elements' errors in proportion.", "The states at the Fermi level are averaged over about 0.1 eV.", "A label such as Ga1 counts that element's sites, in the structure's order.", "The formation energy is relative to fcc Au, tetragonal In and α-Ga.", "Our list of phases has no other structure of this formula, so none was compared."], "values": {"formation_energy_eV_per_atom": -0.047, "energy_above_hull_meV_per_atom": 114, "cohesive_energy_eV_per_atom": 2.91, "band_gap_eV": 0.0, "states_at_fermi_level_per_eV_per_atom": 0.35, "unenhanced_sommerfeld_coefficient_mJ_per_K2_per_mol_of_atoms": 0.83, "density_g_per_cm3": 8.49, "volume_Å3_per_atom": 20.37, "magnetic_order": "none", "formation_energy_with_spin_orbit_eV_per_atom": -0.059, "band_gap_with_spin_orbit_eV": 0.0, "states_at_fermi_level_with_spin_orbit_per_eV_per_atom": 0.35, "dimensions_of_bonding": 3, "is_polar": false, "nearest_neighbours_Å": {"Au–Ga": 2.63, "In–Ga": 2.94}, "neighbours": {"Au": "7 Ga at 2.63 to 2.68 Å and 1 In at 3.16 Å", "In": "6 Ga at 2.94 to 3.39 Å, 1 Au at 3.16 Å and 2 In at 3.18 Å", "Ga1": "1 Au at 2.63 Å, 5 Ga (1 at 2.69, 2 at 2.71 and 2 at 3.17 Å) and 3 In (2 at 2.98 and 1 at 3.39 Å)", "Ga2": "3 Au (1 at 2.64 and 2 at 2.68 Å), 3 In (2 at 2.94 and 1 at 3.20 Å) and 3 Ga (1 at 2.97 and 2 at 3.00 Å)", "Ga3": "3 Au (1 at 2.63 and 2 at 2.66 Å) and 6 Ga at 2.69 to 3.17 Å"}, "lowest_mixture_of_other_formulas": [{"formula": "Ga", "share_of_atoms": 0.4}, {"formula": "AuGa2", "space_group": "Fm-3m", "share_of_atoms": 0.3, "formation_energy_eV_per_atom": -0.225, "structure_is_from": "the Materials Project"}, {"formula": "AuIn2", "space_group": "Fm-3m", "share_of_atoms": 0.3, "formation_energy_eV_per_atom": -0.312, "structure_is_from": "the Materials Project"}], "energy_above_that_mixture_meV_per_atom": 114}, "structure": {"cell": {"a": 6.848, "b": 4.411, "c": 6.745, "beta": 90.33}, "sites": [["Au", "2e", 0.2479, 0.25, 0.1158], ["In", "2e", 0.6254, 0.25, 0.3878], ["Ga", "2e", 0.1128, 0.25, 0.4796], ["Ga", "2e", 0.5315, 0.25, 0.8524], ["Ga", "2e", 0.9659, 0.25, 0.8488]], "relaxed_in": "r²SCAN", "before_relaxation": {"source": "a calculated one from the Alexandria database", "space_group": "P2_1/m", "cell": {"a": 6.73, "b": 4.519, "c": 7.01, "beta": 90.45}, "sites": [["Au", "2e", 0.2486, 0.25, 0.1173], ["In", "2e", 0.6273, 0.25, 0.3894], ["Ga", "2e", 0.1098, 0.25, 0.4675], ["Ga", "2e", 0.5244, 0.25, 0.848], ["Ga", "2e", 0.9775, 0.25, 0.8412]]}}, "notes_on_the_results": {"notes": ["DFT reaches this structure both by itself and after a learned potential has taken the relaxation's first steps. No distortion of lower symmetry was looked for, except any that an order of spins or orbitals brings, so the crystal may be unstable against one.", "No moments survive from a start with parallel spins."]}, "run_times": {"relaxation_and_ground_state": ["The learned potential PET-MAD, first guess at the structure, which DFT may not use (10 atoms): 10 s on 4 vCPUs (Intel Xeon).", "Our DFT code, r²SCAN single point, 3 runs (10 atoms): from 14 s (168 k-points, light settings) to 28 s (48 k-points, spin-polarised) on 4 vCPUs, summing to 57 s.", "Our DFT code, r²SCAN single point, 2 runs (10 atoms): 8 s (168 k-points, spin-polarised, light settings) and 11 s (400 k-points) on 16 vCPUs (AMD EPYC).", "Our DFT code, r²SCAN relaxation, 4 runs (10 atoms): from 8 s (72 k-points, 5 steps) to 30 s (180 k-points, 10 steps) on 16 vCPUs, summing to 95 s.", "Our DFT code, r²SCAN single point with band energies (10 atoms, 216 k-points, bands at 311 k-points): 20 s on 16 vCPUs (AMD EPYC).", "Our DFT code, r²SCAN single point with density of states (10 atoms, 108 k-points, 864-point k-mesh for the density of states): 10 s on 16 vCPUs (AMD EPYC).", "Our DFT code, r²SCAN+SOC single point with density of states (10 atoms, 108 k-points, 864-point k-mesh for the density of states): 54 s on 16 vCPUs (AMD EPYC).", "Together these used 57 vCPU-minutes."]}}